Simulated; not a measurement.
{"formula": "Cs4NiAs2", "space_group": "R-3m", "property": "refractive index and optical absorption", "method": {"name": "r²SCAN+rVV10 by independent particles, moved to HSE06's gap, without excitons, local fields, phonons or spin–orbit coupling", "program": "dft", "known_error": "We have no test on magnets, and in our tests on 54 other crystals with direct gaps over 1.2 eV, it missed the refractive index measured below the gap by 3% on average."}, "notes": ["In a magnet one shift for all transitions is crude, and those within an ion's own shell, which colour many such crystals, are missing.", "HSE06 can open a false gap in a magnetic chalcogenide, pnictide or intermetallic compound of V, Cr, Fe, Co or Ni that is really a metal, or make a real gap far too wide: in one of our tests three times the measured one.", "The onsets share the error of HSE06's gap. In our tests on 44 magnetic insulators of 3d metals, HSE06 missed the measured gap, mostly an edge of absorption, by 0.7 eV on average, and was usually too wide.", "The remaining notes are on the crystal's structure and ground state.", "Without a U, the gap in r²SCAN+rVV10 of a compound with moments on an open d shell can be several times too narrow.", "r²SCAN+rVV10 can choose the wrong magnetic order, or give one to a crystal that really has none."], "caution": "Some of these results are doubtful; see the notes after them.", "structure": {"cell": {"a": 6.091, "c": 27.974}, "sites": [["Cs", "6c", 0, 0, 0.2101], ["Cs", "6c", 0, 0, 0.3678], ["Ni", "3a", 0, 0, 0], ["As", "6c", 0, 0, 0.0793]], "relaxed_in": "r²SCAN+rVV10", "starting_structure": "a guess, made by putting other elements into a known structure and scaling its cell"}, "values": {"refractive_index_at_long_wavelengths": 2.29, "electronic_permittivity": 5.3, "refractive_index_at_589_nm": 3.04, "refractive_index_at_589_nm_by_polarisation": {"across c": 2.11, "along c": 4.89}, "birefringence_at_long_wavelengths": 0.558, "birefringence_at_589_nm": 2.895, "abbe_number": null, "onset_of_direct_absorption_at_1_per_μm_eV": 1.8, "onset_above_band_gap_eV": 0.12, "onset_of_direct_absorption_at_10_per_μm_eV": 2.13, "direct_absorption_at_589_nm_per_μm": 6.9, "efficiency_of_an_ideal_solar_cell_0.5_μm_thick_by_direct_absorption_percent": 24.7}, "ground_state": {"method": "r²SCAN+rVV10", "program": "dft", "energy_above_hull_meV_per_atom": 20, "magnetic_order": "antiferromagnetic"}, "notes_on_the_results": {"notes": ["Every transition is moved up by 0.81 eV, which makes the least direct gap 1.80 eV, as in HSE06. The band gap in HSE06 is 1.69 eV, and without phonons nothing is absorbed between the two.", "The transition across r²SCAN+rVV10's least direct gap is weak: its Kane energy 2|p|²/m is 0.01 eV, as a mean over polarisations (0.02 across c and 0.00 along c). The first transition at that point whose mean Kane energy is 1 eV or more lies 1.87 eV higher.", "The polarisations' onsets lie close together: their spread, from where one reaches 1 per μm to where all do, is 0.04 eV.", "Up to 9 eV, the mean ε₂, smoothed by 0.1 eV, has peaks of 7.6 at 2.3 eV, 5.9 at 4.4 eV and 6.2 at 4.9 eV.", "Light of 589 nm lies above the direct gap, so the index there is the real part of a complex one, which we haven't tested and which can change fast with the wavelength. The mean index doesn't rise from 656 nm to 486, where it is 2.87 and 1.80, so it has no Abbe number.", "The mean indices, the absorption, its onsets and the efficiency are from n and k averaged over the three principal polarisations, whose permittivities are the eigenvalues of the complex tensor. The electronic permittivity is the mean of those eigenvalues in the static limit, and so needn't be the mean index squared. At 589 nm the three polarisations have indices of 2.00, 2.21 and 4.89, and coefficients 4πk/λ of 3.1, 0.86 and 17 per μm. The calculated state has less symmetry than the space group, so the principal polarisations aren't those that the space group singles out, and this spectrum is that of one domain. A figure across c is from ε averaged over that plane. Where the polarisations differ much, a real film or powder can be far from their mean, depending on its grains' size and orientation.", "Sunlight (AM1.5G) offers 22.8 mA/cm² above the band gap of 1.69 eV, of which a film 500 nm thick on a mirror, with no reflection at its front, absorbs 19.4 by direct transitions. With only the radiative loss of a perfect absorber with that gap, a film's efficiency would be 24.7%.", "The order of its spins splits polarisations that the given structure makes alike, so the spread of the onsets is unsure, and the birefringence may owe something to that order."]}, "run_times": {"this_property": ["HSE06 single point with band energies (14 atoms, 18 k-points, bands at 7 k-points, spin-polarised): 75 s on 32 vCPUs (Intel Xeon).", "r²SCAN+rVV10 single point with independent-particle optics (14 atoms, 100 k-points, 193 bands, k·p interpolation between the k-points, spin-polarised): 3.2 min on 16 vCPUs (Intel Xeon).", "r²SCAN+rVV10 single point with independent-particle optics (14 atoms, 100 k-points, 1 k-point for the optics, 36 empty bands, spin-polarised): 70 s on 16 vCPUs (Intel Xeon).", "Together these used 1.8 vCPU-hours."]}}